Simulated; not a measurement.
{"formula": "MgTi2O2(PO4)2", "space_group": "P2_1/c", "property": "point defect", "of": {"defect": "Mg on Ti's site"}, "method": {"name": "r²SCAN supercell at one k-point, searched from several starting structures in PBEsol, relaxed in VASP, given its energies by single points in our DFT code, corrected for its size, and set against HSE06's band edges", "program": "VASP 6.6.1 for the supercells' structures, with our DFT code for their energies, our DFT code for the band edges and the permittivity, and pydefect 0.10.1 for the correction", "known_error": "This sort of defect wasn't checked systematically, but donors' levels deeper than 0.1 eV were 0.4 eV from measured ones on average, and anion vacancies' 0.6 eV; formation energies were 0.5 eV off for Schottky and Frenkel pairs, nearly all in halides, and a like calculation of neutral oxygen vacancies was 0.8 eV off. All those tests but the oxygen vacancies' had VASP's energies for the supercells, and not our DFT code's. The cells weren't relaxed again in our DFT code, which would usually change the energies only slightly. A capture's relaxation and emission peak are more sensitive to that."}, "notes": ["Charges from +2 to −2 were calculated, in a supercell of 90 atoms whose images lie 10.4 Å apart. There, at one mean-value k-point, away from Γ, VASP relaxed 16 defect structures with PBEsol, and then, with r²SCAN, the best at each charge that the defect held. A relaxation stops, often at its first step in the second functional, once it is predicted to gain under 4 meV more in the first or 8 meV in the second, and that gain is counted. One that runs out of steps may have up to 50 meV left. The size correction (after Kumagai and Oba) uses a static permittivity of 8.9 to 14.2 by axis.", "Its structure at a charge of 0 isn't described here, and may differ by bonds that are broken or made. Only the nearest neighbours are listed, so longer bonds may be left out. In such a compound of Ti, HSE06's gap may be too wide as well as too narrow, and the levels' depths err with it. The edges' error also passes into the formation energies of charged states, and of those with a shallow or localised carrier.", "The remaining notes are on the crystal's structure and ground state.", "In a wide-gap oxide of Ti, V, Nb, Ta, Mo or W, the gap in r²SCAN is typically 0 to 15% below the measured edge of absorption, by our tests."], "caution": "Some of these results are doubtful; see the notes after them.", "values": {"host_band_gap_eV": 5.07, "stable_charges": null, "transition_levels": [{"charges": "+1/0", "above_valence_band_eV": null, "below_conduction_band_eV": null}, {"charges": "0/-1", "above_valence_band_eV": null, "below_conduction_band_eV": null}, {"charges": "-1/-2", "above_valence_band_eV": 2.19, "below_conduction_band_eV": 2.88}], "formation_energy_with_fermi_level_at_valence_band_top_eV": {"+1": 2.74, "0": null, "-1": 4.95, "-2": 7.14}, "formation_energy_with_fermi_level_in_mid_gap_eV": 2.07, "growth_for_these_energies": {"favours_the_defect": "most", "chemical_potentials_from_elements_at_0_K_eV": {"Mg": -5.48, "Ti": -7.78}, "in_equilibrium_with": ["O₂ gas at 1000 K and 1 bar", "solid Mg₃(PO₄)₂ from the Materials Project"]}, "opposite_growth": {"chemical_potentials_from_elements_at_0_K_eV": {"Mg": -3.53, "Ti": -3.17}, "in_equilibrium_with": ["elemental P", "solid TiO₂ from the Materials Project", "solid Ti₂O(PO₄)₂ (structure by analogy)"], "adds_to_formation_energy_eV": 2.66}, "unpaired_electrons": {"+1": 1, "0": 0, "-1": 1, "-2": 0}, "capture_of_a_carrier": {"charge_before": -1, "captures": "electron", "zero_phonon_line_eV": 2.88, "relaxation_energy_eV": 1.76, "mean_phonon_energy_meV": 66, "huang_rhys_factor": 26.5, "classical_barrier_to_nonradiative_capture_eV": 0.18, "emission_peak_if_radiative_eV": 1.12, "emission_width_at_300_K_eV": 0.87}}, "structure": {"cell": {"a": 7.36, "b": 7.404, "c": 7.323, "beta": 119.47}, "sites": [["Mg", "2a", 0, 0, 0], ["Ti", "4e", 0.2665, 0.2225, 0.793], ["P", "4e", 0.2444, 0.6216, 0.9947], ["O", "4e", 0.0593, 0.7481, 0.4134], ["O", "4e", 0.2139, 0.0034, 0.3136], ["O", "4e", 0.2313, 0.1607, 1.0015], ["O", "4e", 0.2592, 0.5083, 0.1768], ["O", "4e", 0.443, 0.7336, 0.0716]], "relaxed_in": "r²SCAN", "starting_structure": "a calculated one from the Materials Project"}, "ground_state": {"method": "r²SCAN", "program": "our DFT code", "energy_above_hull_meV_per_atom": 0, "magnetic_order": "none"}, "notes_on_the_results": {"notes": ["Aligned by the mean electrostatic potential, HSE06's valence-band top lies 0.77 eV below r²SCAN's, and its conduction-band bottom 0.62 eV above r²SCAN's, whose gap is 3.67 eV with the supercell's settings. Unless it is said below, a deep level stays put while those edges move, so its depth changes by that edge's shift.", "The formation energies and levels are from single points in our DFT code with r²SCAN, at the same k-point, on the structures that VASP relaxed: the perfect cell's and the defect's at charges of +2, +1, 0, −1 and −2. The elements' energies are our DFT code's too, as the chemical potentials are. The structures, the spins, the orbitals that decide which states count and the relaxation that follows a capture are VASP's. So are r²SCAN's own gap and band edges above, and the energy by which the perfect crystal traps a carrier, which therefore compares only roughly with the energies here.", "At a charge of −2, it has 6 O at 1.94 to 2.22 Å, where Ti had 6 O at 1.73 to 2.20 Å. At a charge of −1, with one unpaired electron and 85% of the atoms' spin on one O, it has 6 O at 1.93 to 2.14 Å, where Ti had 6 O at 1.73 to 2.20 Å. At a charge of +1, with one unpaired electron and 66% of the atoms' spin on one O, it has 6 O at 1.91 to 2.20 Å, where Ti had 5 O at 1.73 to 2.12 Å, and lies 0.4 Å off the site, and one O atom has moved 1.9 Å off its site, and two O have formed a bond of 1.38 Å.", "At a charge of −1 the defect can capture an electron from the conduction-band bottom, which frees 2.88 eV. The atoms then move, by 2.4 amu^½ Å in mass-weighted distance, and give 1.76 eV to phonons, so the emission peaks at 1.12 eV. Of that relaxation, 0.43 eV is the correction for the cell's size, mostly for the ions' polarisation beyond it. The motion and its forces are only those within the cell. By the forces that set off that motion, the phonons' mean energy is 66 meV, and so the Huang–Rhys factor is 27. That makes the band 0.81 eV wide at half its height in the cold, and 0.87 eV at 300 K. The two states' parabolas cross 0.18 eV up, which is the classical barrier to capture without light. Any error in HSE06's gap passes into these energies. Stiff modes rule the phonons' mean energy, so the Huang–Rhys factor is a lower bound. The electron is taken from its band's edge, though by this method it first traps itself in this crystal, by 0.78 eV, which would lower the zero-phonon line by as much. In our tests in GaN, this method's emission peaks were 0.15 to 0.9 eV too low.", "The closed shell at a charge of 0 came out unstable beside a stable open one, from whose structure it wasn't started. So a lower form or spin of it may have been missed, and its energy and levels aren't settled.", "These numbers aren't settled, and are only for information. The charges that came out stable are +1, −1 and −2. With the Fermi level at the valence-band top, the formation energy came out at 2.76 eV at a charge of +2 and 4.75 eV at 0. Counted from the valence-band top, the runs put the level (+1/−1) at 1.11 eV.", "O₂ is taken as no richer than at 1000 K and 1 bar, and all else is at 0 K. With the Fermi level less than 1.50 eV below the conduction-band bottom its energy is below zero, so it would form until it had pushed the Fermi level back."]}, "run_times": {"this_property": ["Our DFT code, r²SCAN single point, 7 runs: from 15 s (30 atoms, 36 k-points) to 53 s (90 atoms, 1 k-point, spin-polarised, charged cell) on 4 vCPUs, summing to 4.4 min.", "Our DFT code, HSE06 single point with band energies (30 atoms, 20 k-points, bands at 3 k-points): 1.8 min on 16 vCPUs (AMD EPYC).", "Our DFT code, r²SCAN single point with band energies (30 atoms, 64 k-points, bands at 4 k-points): 7 s on 16 vCPUs (AMD EPYC).", "Our DFT code, r²SCAN DFPT Γ-point phonons, permittivity and Born charges with their ground state (30 atoms, 36 k-points, further k-points of its own for the field's response): 82 s on 16 vCPUs (AMD EPYC).", "pydefect, finite-size charge corrections, 19 runs: 2 to 3 s each on 4 vCPUs (AMD EPYC), summing to 41 s.", "Its runs, timed or not, include those on the perfect crystal, and any on an element, but not those behind its hull of competing phases."]}}